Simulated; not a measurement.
{"formula": "Cs2S2", "space_group": "P4_12_12", "property": "spin–orbit splittings at the band edges", "method": {"name": "r²SCAN with spin–orbit coupling", "program": "dft", "known_error": "In our tests on 11 semiconductors with no atom heavier than tellurium, r²SCAN's split-off energies were typically 5% under the measured ones (in Carrier and Wei, arXiv:cond-mat/0403409), while its gaps are usually too narrow, and its spin splittings have had only one test against measurement (Sakano et al., arXiv:1205.3005)."}, "notes": ["The bands, and so the gap, were made self-consistent with spin–orbit coupling, with no atom moved.", "Coordinates of k are in the reciprocal axes of the conventional cell.", "The remaining notes are on the crystal's structure and ground state.", "The gap in r²SCAN+rVV10 is typically 20 to 30% too narrow, by our tests."], "structure": {"cell": {"a": 6.277, "c": 16.691}, "sites": [["Cs", "8b", 0.0113, 0.3102, 0.1245], ["S", "8b", 0.0071, 0.1891, 0.7144]], "relaxed_in": "r²SCAN+rVV10", "starting_structure": "a calculated one from the Alexandria database"}, "values": {"r²SCAN_gap_without_the_coupling_eV": 2.47, "r²SCAN_gap_with_the_coupling_eV": 2.46, "valence_top_at": "near k = (0, 0, 0.08)", "conduction_bottom_at": "near k = (0.17, 0.15, 0)", "valence_spin_splitting_meV": 6, "valence_spin_splitting_coefficient_α_eV_Å": 0.09, "conduction_spin_splitting_meV": 4}, "ground_state": {"method": "r²SCAN+rVV10", "program": "dft", "energy_above_hull_meV_per_atom": 12, "magnetic_order": "none"}, "notes_on_the_results": {"notes": ["Without the coupling, neither edge is a threefold level that lies clear of the other bands, so no split-off energy is given.", "Spins at the valence edge: the band's two branches lie 5.6 meV apart. The edge lies 0.031 Å⁻¹ from Γ, where time reversal makes them meet, and 1.6 meV higher than the band there. Near Γ they part by 2αk, with a linear coefficient α of 0.09 eV Å along [0 0 1] and next to nothing across it. The spins keep mostly to one axis, along [0 0 1]. Their component along it makes up 99% of their squared length, with each direction of k weighted by its splitting squared. Rashba's pattern makes up 0% of the spins' squared length, with the same weights.", "Spins at the conduction edge: the band's two branches lie 3.5 meV apart. The edge is a valley away from the k-points at which time reversal makes them meet, so it has no linear coefficient. Of such points the band comes nearest to the edge at Z, 64 meV higher, near which its branches part by 2αk, with α of 0.34 eV Å along [0 0 1] and next to nothing across it.", "The remaining notes are on the crystal's structure and ground state.", "The crystal lies 12 meV per atom above another structure of this formula, one built by analogy with a form of CsTe, in space group Pbam."]}, "run_times": {"this_property": ["r²SCAN single point, 2 runs (16 atoms): 14 s (16 k-points) and 35 s (72 k-points) on 4 vCPUs (Intel Xeon).", "r²SCAN single point with band energies (16 atoms, 16 k-points, bands at 31 k-points): 14 s on 16 vCPUs (Intel Xeon).", "r²SCAN single point with band energies (16 atoms, 16 k-points, bands at 11 k-points): 23 s on 4 vCPUs (Intel Xeon).", "r²SCAN+SOC single point with band energies (16 atoms, 16 k-points, with a search for the band edges over many further k-points): 2.6 min on 16 vCPUs (Intel Xeon).", "Together these used 50 vCPU-minutes."]}}